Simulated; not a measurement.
{"formula": "Bi2Pt2O7", "space_group": "Fd-3m", "property": "lattice thermal conductivity", "of": {"temperature_K": 300}, "method": {"name": "harmonic phonons by finite displacements in r²SCAN", "program": "Our DFT code for the forces and phonopy 4.13 for the interpolation, with our own scripts for the force constants and sums", "known_error": "In our tests of r²SCAN, 11 of 136 crystals with a measured structure had an imaginary mode, and in 7 crystals whose lowest mode was at 20i to 73i cm⁻¹, VASP's lay within 9 cm⁻¹ of it."}, "notes": ["The vibrations are calculated without spin–orbit coupling, which can shift them with such heavy atoms.", "The remaining notes are on the crystal's structure and ground state.", "The ground state's two gaps alone don't show whether spin–orbit coupling has inverted the bands.", "With spin–orbit coupling a gap in r²SCAN is usually too narrow, unless the bands are inverted, so it needn't be nearer the real one than the gap without."], "caution": "The crystal's structure or ground state is in some doubt; see the notes after the results.", "values": {"conductivity_W_per_m_K": null}, "structure": {"origin_choice": 2, "cell": {"a": 10.423}, "sites": [["Bi", "16c", 0, 0, 0], ["Pt", "16d", 0.5, 0.5, 0.5], ["O", "8a", 0.125, 0.125, 0.125], ["O", "48f", 0.4183, 0.125, 0.125]], "relaxed_in": "r²SCAN", "starting_structure": "a calculated one from the Materials Project"}, "ground_state": {"method": "r²SCAN", "program": "our DFT code", "energy_above_hull_meV_per_atom": 11, "magnetic_order": "none"}, "notes_on_the_results": {"notes": ["No conductivity was calculated, since the Boltzmann equation needs every phonon to be real.", "There are imaginary modes at 2 of the 3 wavevectors that were calculated. The lowest calculated mode is 16i cm⁻¹ at L. It has 100% of its kinetic energy on Bi, and moves the atoms mostly across the wavevector. Bi moves furthest. So the crystal would probably distort at 0 K, unless zero-point motion prevents it. Heat can make such a structure stable, which harmonic phonons can't show.", "The remaining notes are on the crystal's structure and ground state.", "In our tests on compounds of Rh, Ir, Pd, Pt or Au with oxygen or a halogen, so narrow a gap in r²SCAN was typically 45 to 65% narrower than HSE06's, which may itself be too wide."]}, "run_times": {"this_property": ["Our DFT code, r²SCAN single point (22 atoms, 128 k-points): 17 s on 4 vCPUs (AMD EPYC).", "Our DFT code, r²SCAN single point, 19 runs: from 24 s (22 atoms, 128 k-points) to 1.8 min (44 atoms, 64 k-points) on 16 vCPUs (AMD EPYC), summing to 21 min.", "Our DFT code, r²SCAN DFPT permittivity and Born charges with their ground state (22 atoms, 5×5×5 k-mesh, further k-points of its own for the field's response): 17 s on 16 vCPUs (AMD EPYC).", "phonopy, phonon spectrum and thermal properties from given force constants (22 atoms): 7 s on 4 vCPUs (Intel Xeon).", "phonopy, phonon density of states from given force constants (22 atoms): 2 s on 4 vCPUs (Intel Xeon).", "Together these used 5.7 vCPU-hours."]}}